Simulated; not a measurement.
{"material": "amorphous Si₆₆Ca₃₄ oxynitride with 19% N", "nominal_atomic_percent": {"Ca": 13.51, "N": 11.45, "O": 48.81, "Si": 26.23}, "how_its_cells_were_made": "The learned potential PET-MAD-S 1.6 cooled 6 melts of about 102 atoms (starting temperature 3700 to 4100 K) at 82 to 90 K/ps, with its pressure corrected to DFT's, to 45% of their starting temperature, and then to 300 K in a few ps. VASP, in r²SCAN+rVV10 without spin, then relaxed each glass's atoms and volume at 0 K. Springs kept the hot anions from pairing. So fast a quench leaves more disorder than a real glass has, and the composition may really crystallise or unmix.", "cell": "Number 1 of 6. One cell's values scatter about the glass's.", "atoms_in_the_cell": {"Ca": 14, "N": 12, "O": 50, "Si": 27}, "structure": {"method": "A learned potential's quench, last relaxed in r²SCAN+rVV10 by our DFT code.", "cubic_cell_side_angstrom": 11.013, "positions_angstrom": {"Ca": [[5.98, 7.63, 0.08], [3.54, 7.35, 6.1], [3.71, 1.53, 2.09], [2.12, 10.51, 4.25], [7.02, 4.33, 5.37], [0.78, 4.75, 1.99], [8.12, 9.53, 3.06], [5.9, 5.02, 8.63], [7.71, 4.58, 1.62], [1.45, 9.83, 7.93], [2.87, 2.13, 9.76], [4.56, 5.23, 3.38], [9.46, 8.69, 6.49], [6.48, 0.11, 0.36]], "N": [[7.54, 6.29, 4.01], [9.52, 0.37, 2.41], [9.24, 2.66, 0.76], [4.13, 0.22, 8.24], [3.89, 7.72, 3.03], [2.34, 10.53, 9.99], [10.11, 7.32, 4.6], [5.97, 8.93, 4.46], [3.68, 5.45, 7.65], [4.88, 2.93, 7.65], [5.59, 0.22, 6.24], [10.91, 9.99, 0.32]], "O": [[9.03, 0.64, 7.34], [9.4, 4.5, 4.91], [8.86, 3.63, 9.39], [6.68, 0.53, 3.81], [7.32, 7.64, 6.43], [2.72, 6.02, 1.27], [10.35, 9.33, 8.71], [10.63, 2.85, 3.05], [2.49, 1.61, 4.26], [5.34, 6.28, 5.31], [6.13, 9.18, 1.83], [2.59, 7.84, 8.17], [6.73, 1.13, 8.56], [0.54, 1.3, 7.28], [9.94, 1.87, 5.31], [3.08, 9.71, 6.12], [10.64, 7.11, 10.9], [0.92, 3.71, 5.03], [3.4, 3.87, 5.51], [7.83, 4.78, 7.36], [5.12, 8.73, 7.29], [2.69, 3.9, 3.02], [4.03, 6.28, 10.09], [9.59, 8.04, 2.04], [0.25, 2.48, 9.57], [7.52, 9.59, 8.09], [10.99, 10.32, 5.91], [1.52, 5.85, 9.43], [10.45, 3.75, 7.37], [4.38, 0.9, 10.86], [6.01, 1.85, 1.69], [10.83, 4.6, 10.83], [5.74, 3.19, 3.93], [4.07, 10.46, 3.02], [1.49, 0.14, 1.69], [8.15, 10.12, 5.31], [2.11, 3.23, 7.83], [6.54, 7.16, 8.92], [5.31, 5.34, 1.12], [8.69, 0.06, 9.89], [9.95, 5.92, 8.64], [2.27, 8.66, 0.95], [8.1, 2.63, 3.13], [8.0, 6.4, 0.47], [5.17, 9.54, 10.18], [9.72, 5.45, 2.57], [8.61, 8.77, 10.8], [3.32, 3.79, 0.05], [0.26, 9.49, 3.14], [1.14, 7.09, 2.76]], "Si": [[6.6, 10.5, 5.08], [10.43, 3.26, 4.63], [11.01, 5.92, 9.88], [10.33, 0.69, 6.35], [5.36, 1.32, 7.63], [9.21, 5.98, 4.02], [1.61, 10.03, 0.35], [6.56, 2.03, 3.17], [10.89, 10.61, 1.92], [10.8, 7.91, 3.21], [6.56, 7.31, 4.97], [9.41, 2.02, 2.26], [4.94, 9.1, 3.0], [7.99, 0.11, 8.42], [6.6, 8.26, 7.8], [3.87, 5.24, 0.38], [9.74, 9.77, 10.12], [2.58, 7.49, 2.02], [9.19, 7.44, 0.57], [2.37, 3.18, 4.44], [3.54, 3.87, 7.14], [10.01, 3.19, 10.46], [2.93, 6.41, 8.8], [4.03, 10.63, 9.89], [4.4, 10.17, 6.91], [0.56, 2.76, 7.97], [9.2, 4.56, 8.09]]}}, "density": {"method": "The volume that VASP's r²SCAN+rVV10 gave after the learned potential's quench.", "known_error": "It was 4% from the measured density (root mean square) in 45 oxide glasses and dense films.", "g_per_cm3": 2.84}, "thermal_conductivity": {"method": "Calculated by the harmonic theory of Allen and Feldman, in r²SCAN+rVV10 without spin, by our plane-wave PAW DFT code. That relaxed the cell's atoms again at its volume, to 0.003 eV/Å, and found its force constants by perturbation theory, at 500 eV and Γ. They were interpolated to 4×4×4 wavevectors, with the long-ranged forces of the Born charges. A mode's diffusivity sums its couplings to the others by the heat flux, and we gave that sum's delta function a Gaussian's standard deviation of 1.3 meV, which is four spacings of the lower half of the modes. The modes have Bose–Einstein statistics, and the structure is frozen at every temperature. Anharmonicity, the long free paths of sound waves, any electrons' heat and a film's interfaces are left out.", "known_error": "It usually reads low, and it failed its check on films. For about 55 bulk oxide glasses at room temperature, it gave a median 0.8 of the measured value, and 0.65 to 1.1 for eight in ten. About a quarter of those were measured as diffusivities, which we multiplied by our own heat capacities. For 19 oxide and nitride films the median was 0.8 too, but that range was 0.5 to 1.6, and it predicted the changes between one laboratory's films no better than assuming none. In–Zn and In–Ga–Zn oxides read 0.45 to 0.75, and no oxide of Hf or Zr could be checked. Other temperatures are nearly unchecked, and the cold values can be much lower still, as Si₃N₄'s was at 100 K.", "at_300_k_w_per_m_k": 0.914, "along_x_y_and_z_at_300_k_w_per_m_k": [0.943, 0.86, 0.938], "by_temperature_w_per_m_k": {"100 K": 0.46, "150 K": 0.642, "200 K": 0.764, "250 K": 0.851, "300 K": 0.914, "400 K": 0.999, "500 K": 1.05, "600 K": 1.08}}, "dielectric_response": {"method": "Perturbation theory in r²SCAN+rVV10 by our DFT code, on a shifted 2×2×2 mesh, with the ions' part from the harmonic modes at Γ. One soft mode can dominate that part in a cell.", "known_error": "These weren't themselves checked against measurements. In 356 oxide cells both constants were a median 2% above those of a method in VASP, whose static constant erred by about 25% against measured oxides. That one was 1.6 to 1.8 times too high for five of nine films with much La or Zr, and only 0.4 to 0.6 of the four highest measured constants, those of Nb₂O₅, SrTa₂O₆, LaLuO₃ and a bismuth borate.", "electronic_dielectric_constant": 2.9, "static_dielectric_constant": 8.3, "mean_born_charges_e": {"Ca": 2.39, "N": -2.17, "O": -1.84, "Si": 3.14}}, "run_times": ["r²SCAN+rVV10 relaxation, perturbation theory with a field and Allen–Feldman sums in our DFT code (103 atoms): 463 s on 16 vCPUs (AMD EPYC)."]}